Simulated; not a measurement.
{"formula": "Y2NiRu", "space_group": "Fm-3m", "property": "Mössbauer parameters", "of": {"nucleus": "99Ru"}, "method": {"name": "r²SCAN", "program": "dft", "known_error": "In our tests its isomer shifts missed 11 measured ones by 0.06 mm/s on average, of a range of 1.9."}, "notes": ["The parameters are for atoms at rest. Velocities are for the γ ray of 89.4 keV.", "The hyperfine field rests on the calculated magnetic order, leaves out its orbital and dipolar parts, which can be as large, and isn't given as a value. In our tests on two oxides, with parallel spins, it was 0.9 and 2.9 times the measured one.", "The isomer shift is against Ru metal, from the density at the nucleus by a straight line that is fitted to the measured shifts of 11 sites. Four of those are complex ions, which we calculated in salts of our own choice.", "The remaining notes are on the crystal's structure and ground state.", "r²SCAN can give a metal moments that are too large, or that the real one lacks, and can choose the wrong order."], "caution": "The crystal's structure or ground state is in some doubt; see the notes after the results.", "values": {"sites": {"Ru": {"isomer_shift_mm_per_s": 0.03, "quadrupole_coupling_mm_per_s": 0, "contact_hyperfine_field_T": null}}}, "structure": {"cell": {"a": 6.778}, "sites": [["Y", "8c", 0.25, 0.25, 0.25], ["Ni", "4a", 0, 0, 0], ["Ru", "4b", 0.5, 0.5, 0.5]], "relaxed_in": "r²SCAN", "starting_structure": "a calculated one from the Open Quantum Materials Database"}, "ground_state": {"method": "r²SCAN", "program": "dft", "energy_above_hull_meV_per_atom": 13, "magnetic_order": "ferromagnetic", "kind_of_order_is_decided_in_this_method": false}, "notes_on_the_results": {"notes": ["At Ru the calculation gives a contact hyperfine field of +42.3 T, counted as positive along the crystal's net spin moment.", "By Löwdin's projections, Ru's d orbitals hold 7.61 electrons. These counts move charge from anions to cations, so they compare only between sites with like neighbours, and to about 0.03 electron.", "The remaining notes are on the crystal's structure and ground state.", "The crystal lies 13 meV per atom above another structure of this formula, one from OQMD in space group P4/mmm.", "The magnetic order is undecided, since the lowest states are too close to rank with confidence."]}, "run_times": {"this_property": ["r²SCAN single point with electric field gradients (4 atoms, 23×23×23 k-mesh, spin-polarised): 34 s on 16 vCPUs (AMD EPYC).", "r²SCAN single point with electric field gradients (4 atoms, 17×17×17 k-mesh, spin-polarised): 50 s on 4 vCPUs (AMD EPYC).", "r²SCAN single point (4 atoms, 14×14×14 k-mesh, spin-polarised): 36 s on 4 vCPUs (AMD EPYC).", "Together these used 15 vCPU-minutes."]}}